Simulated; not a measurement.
{"formula": "TlAgB2Br8", "space_group": "R-3", "property": "relaxed structure and formation energy", "method": {"name": "r²SCAN+rVV10", "program": "our DFT code"}, "notes": ["A learned potential took the relaxation's first steps, and DFT finished it. No distortion of lower symmetry was looked for, except any that an order of spins or orbitals brings, so the crystal may be unstable against one.", "The values with spin–orbit coupling rest on a further run, with no atom moved. All the others leave it out. In our tests on six compounds, our DFT code and VASP differed by 0.01 eV per atom on average in the coupling's effect on the formation energy.", "The hull is built from a list of measured and predicted phases of these elements, in the same method. Most of those were relaxed by a learned potential and then loosely by DFT, which in a few left the potential's cell as it was.", "In our tests the cohesive energies of 22 transition metals missed by 0.4 eV per atom on average, and a compound carries its elements' errors in proportion.", "Without spin–orbit coupling, which lowers free atoms of Tl, Pb, Bi and Po, the cohesive energy is too high.", "A label such as Br1 counts that element's sites, in the structure's order.", "Our list of phases has no other structure of this formula, so none was compared.", "r²SCAN+rVV10 puts Cu's and Ag's filled d levels too high, so such a compound's gap is typically 1 to 2 eV too narrow, and can close.", "With spin–orbit coupling a gap in r²SCAN+rVV10 is usually too narrow, so it needn't be nearer the real one than the gap without."], "structure": {"cell": {"a": 6.323, "c": 27.43}, "sites": [["Tl", "3a", 0, 0, 0], ["Ag", "3b", 0, 0, 0.5], ["B", "6c", 0, 0, 0.2531], ["Br", "6c", 0, 0, 0.3263], ["Br", "18f", 0.0218, 0.3141, 0.7711]], "relaxed_in": "r²SCAN+rVV10", "before_relaxation": {"source": "a calculated one from the Alexandria database", "space_group": "R-3", "cell": {"a": 6.491, "c": 28.918}, "sites": [["Tl", "3a", 0, 0, 0], ["Ag", "3b", 0, 0, 0.5], ["B", "6c", 0, 0, 0.2507], ["Br", "6c", 0, 0, 0.3207], ["Br", "18f", 0.0147, 0.305, 0.7719]]}}, "values": {"formation_energy_eV_per_atom": -0.602, "energy_above_hull_meV_per_atom": 10, "cohesive_energy_eV_per_atom": 3.1, "band_gap_eV": 3.8, "gap_is_direct": false, "least_direct_gap_eV": 3.93, "density_g_per_cm3": 5.1, "volume_Å3_per_atom": 26.38, "magnetic_order": "none", "formation_energy_with_spin_orbit_eV_per_atom": -0.582, "band_gap_with_spin_orbit_eV": 3.59, "least_direct_gap_with_spin_orbit_eV": 3.65, "dimensions_of_bonding": 3, "is_polar": false, "nearest_neighbours_Å": {"B–Br": 2.01, "Ag–Br": 2.87, "Tl–Br": 3.56}, "neighbours": {"Tl": "12 Br (6 at 3.56 and 6 at 3.66 Å) [TlBr₁₂ cuboctahedron]", "Ag": "6 Br at 2.87 Å [AgBr₆ octahedron]", "B": "4 Br (1 at 2.01 and 3 at 2.03 Å)", "Br1": "1 B at 2.01 Å and 3 Tl at 3.66 Å", "Br2": "1 B at 2.03 Å, 1 Ag at 2.87 Å (B–Br–Ag 124°) and 1 Tl at 3.56 Å"}, "lowest_mixture_of_other_formulas": [{"formula": "TlBBr4", "space_group": "P2_1/c", "share_of_atoms": 0.5, "formation_energy_eV_per_atom": -0.708, "structure_is_by_analogy": true}, {"formula": "BBr3", "space_group": "P6_3/m", "share_of_atoms": 0.333, "formation_energy_eV_per_atom": -0.555, "structure_is_from": "the Materials Project"}, {"formula": "AgBr", "space_group": "Fm-3m", "share_of_atoms": 0.167, "formation_energy_eV_per_atom": -0.436, "structure_is_from": "the Materials Project"}], "energy_above_that_mixture_meV_per_atom": 10}, "notes_on_the_results": {"notes": ["Through its 12 Br, Tl shares edges with 6 Tl and 6 B, and corners with 6 Ag. Through its 6 Br, Ag shares corners with 6 Tl and 6 B. Through its 4 Br, B shares edges with 3 Tl, and corners with 3 Ag.", "The formation energy is relative to hcp Tl, fcc Ag, α-rhombohedral B and solid Br₂.", "No moments survive from a start with parallel spins.", "The band gap is indirect, from the zone-boundary point k = (0, 0.5, 1) to the zone-boundary point k = (0, 0, 1.5). The least direct gap lies at the zone-boundary point k = (0, 0, 1.5). Here k is in the reciprocal axes of the conventional cell."], "on_the_method": {"known_error": "On compounds with a large volume per atom in our tests, it missed measured formation enthalpies by 0.06 eV per atom and volumes by 1.7% on average. Its competing phases and elements may have used any of our builds. Put on one zero, their energies agreed within 0.13 meV per atom in nine of ten, but about one magnetic run in fifty ended in another state."}}, "run_times": {"relaxation_and_ground_state": ["The learned potential PET-MAD, first guess at the structure, which DFT may not use (12 atoms): 10 s on 4 vCPUs (AMD EPYC).", "Our DFT code, r²SCAN+rVV10 single point, 2 runs (12 atoms): 8 s (25 k-points) and 17 s (32 k-points, spin-polarised) on 4 vCPUs (Intel Xeon).", "Our DFT code, r²SCAN+rVV10 relaxation, 2 runs (12 atoms): 8 s (32 k-points, 6 steps) and 11 s (196 k-points, 2 steps) on 16 vCPUs (Intel Xeon).", "Our DFT code, r²SCAN+rVV10 single point with band energies, 2 runs (12 atoms, 32 k-points): 7 s (bands at 51 k-points) and 7 s (bands at 40 k-points) on 16 vCPUs (Intel Xeon).", "Our DFT code, r²SCAN+rVV10 single point with band energies (12 atoms, 32 k-points, bands at 15 k-points): 11 s on 4 vCPUs (Intel Xeon).", "Our DFT code, r²SCAN+rVV10+SOC single point with band energies, 2 runs (12 atoms, 25 k-points): 6 s (with a search for the band edges over many further k-points) and 11 s (bands at 8 k-points) on 16 vCPUs.", "Together these used 16 vCPU-minutes."]}}